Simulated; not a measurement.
{"formula": "K2TbYTe4", "space_group": "P2/m", "property": "electric field gradients and quadrupole couplings", "method": {"name": "r²SCAN+rVV10", "program": "our DFT code", "known_error": "In our tests on 74 crystals, 83 quadrupole couplings of various elements lay typically 10% from the measured ones, and within 25% four times in five, though small ones can be far off."}, "notes": ["The gradients are for atoms at rest. Vzz is the tensor's principal value of largest size. A coupling is the size of eQVzz/h, for the isotope's tabulated quadrupole moment Q (Stone, IAEA, INDC(NDS)-0833, 2021). A site's number counts its element's sites in the structure's order.", "Spin–orbit coupling is left out, which can move the gradients at and beside Te. In our tests it moved some heavy elements' by next to nothing, and Bi's in Bi₂Se₃ by over half.", "Any hyperfine field from the 4f moments of Tb is left out.", "The remaining notes are on the crystal's structure and ground state.", "Tb is calculated as trivalent, with its 4f electrons held in the core, so their moment and levels are left out. Its PAW file is pslibrary's, regenerated with an added f projector that was set by agreement with VASP.", "The gap in r²SCAN+rVV10 is typically 20 to 30% too narrow, by our tests.", "With spin–orbit coupling a gap in r²SCAN+rVV10 is usually too narrow, so it needn't be nearer the real one than the gap without.", "The ground state's values with spin–orbit coupling are our DFT code's without it, plus the changes that VASP finds in r²SCAN, since our DFT code can't add it with our PAW files that hold 4f electrons in the core."], "caution": "Some of these results are doubtful; see the notes after them.", "values": {"sites": {"K1": {"Vzz_1e21_V_per_m2": -0.85, "asymmetry": 0.01, "Vzz_axis": "at 48° to its shortest bond (to Te)", "isotope": "39K", "quadrupole_coupling_size_MHz": 1.25, "highest_NQR_line_MHz": 0.623}, "K2": {"Vzz_1e21_V_per_m2": -0.87, "asymmetry": 0.01, "Vzz_axis": "at 48° to its shortest bond (to Te)", "isotope": "39K", "quadrupole_coupling_size_MHz": 1.26, "highest_NQR_line_MHz": 0.632}, "Tb": {"Vzz_1e21_V_per_m2": null}, "Y": {"Vzz_1e21_V_per_m2": 0.039, "asymmetry": 0.34}, "Te1": {"Vzz_1e21_V_per_m2": 0.76, "asymmetry": 0.54}, "Te2": {"Vzz_1e21_V_per_m2": -0.79, "asymmetry": 0.53}}}, "structure": {"cell": {"a": 7.736, "b": 4.467, "c": 8.502, "beta": 107.66}, "sites": [["K", "1a", 0, 0, 0], ["K", "1e", 0.5, 0.5, 0], ["Tb", "1f", 0, 0.5, 0.5], ["Y", "1g", 0.5, 0, 0.5], ["Te", "2m", 0.2378, 0, 0.7123], ["Te", "2n", 0.263, 0.5, 0.288]], "relaxed_in": "r²SCAN+rVV10", "starting_structure": "a calculated one from the Alexandria database"}, "ground_state": {"method": "r²SCAN+rVV10", "program": "our DFT code", "energy_above_hull_meV_per_atom": 0, "magnetic_order_without_4f_moments": "none"}, "notes_on_the_results": {"notes": ["In 10²¹ V/m², Vzz comes out as −0.09 (asymmetry 0.83) at Tb. That isn't given as a value, since the 4f electrons are frozen as a round shell, which leaves out their own gradient.", "Where the asymmetry is near 1, Vzz's sign and axis say little.", "The remaining notes are on the crystal's structure and ground state.", "The ground state's band edges weren't searched for again with spin–orbit coupling, so its gap with that may be too wide."]}, "run_times": {"this_property": ["Our DFT code, r²SCAN+rVV10 single point with electric field gradients (8 atoms, 140 k-points): 29 s on 4 vCPUs (Intel Xeon)."]}}